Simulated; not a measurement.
{"formula": "YbVO3", "space_group": "P-1", "property": "magnetic moments under pressure", "method": {"name": "r²SCAN+U (U = 1 eV on V), from cells of slightly less and more volume with the shape and atoms relaxed, at 0 K", "program": "dft", "known_error": "In our tests of r²SCAN on three strongly magnetic metals, the net moment's fall with pressure was within 12% of the measured one in two of them, but three times too small in YFe₂, and in 29 crystals whose d ln m/d ln V was 1 or more, another meta-GGA found no magnetic order in half, and typically differed by a factor of two in the rest."}, "notes": ["The values leave out spin–orbit coupling.", "The remaining notes are on the crystal's structure and ground state.", "r²SCAN binds trivalent Yb too weakly, by about 0.6 eV for each Yb atom beyond its usual error, and divalent YbCl₂ by 0.4, in our tests against measurement. It also puts Yb's filled 4f levels too high, which narrows the gap of a compound of divalent Yb or closes it.", "r²SCAN+U can choose the wrong magnetic order, or give one to a crystal that really has none.", "With a U, an order of the d orbitals can distort a crystal far more than it really does."], "caution": "Some of these results are doubtful; see the notes after them.", "structure": {"cell": {"a": 5.241, "b": 5.525, "c": 7.566, "alpha": 90, "beta": 90.54, "gamma": 90.42}, "sites": [["Yb", "2i", 0.0168, 0.4324, 0.2456], ["Yb", "2i", 0.4791, 0.9338, 0.2499], ["V", "1a", 0, 0, 0], ["V", "1b", 0, 0, 0.5], ["V", "1e", 0.5, 0.5, 0], ["V", "1h", 0.5, 0.5, 0.5], ["O", "2i", 0.1092, 0.9623, 0.7466], ["O", "2i", 0.1903, 0.7036, 0.0563], ["O", "2i", 0.2076, 0.6915, 0.4466], ["O", "2i", 0.3042, 0.2003, 0.0539], ["O", "2i", 0.3039, 0.1996, 0.4448], ["O", "2i", 0.3954, 0.4652, 0.7513]], "relaxed_in": "r²SCAN+U (U = 1 eV on V)", "starting_structure": "a measured one from the Crystallography Open Database"}, "values": {"log_moment_slope_with_log_volume": 0.22, "hydrostatic_bulk_modulus_GPa": 197}, "ground_state": {"method": "r²SCAN+U", "program": "dft", "energy_above_hull_meV_per_atom": 0, "magnetic_order": "ferrimagnetic"}, "notes_on_the_results": {"notes": ["With 2% less and more volume (steps of 0.02 in ln V), and the shape and atoms relaxed, in the same magnetic order, the pressure changes by +4.14 and −3.76 GPa, which is a bulk modulus of 197 GPa. Each 1% of volume changes a by 0.35%, b by 0.27% and c by 0.38%, and the angles too.", "The integral of the spin density's size, which is 0.49 μB per atom, changes by −0.50% when squeezed and by +0.38% when stretched, so d ln m/d ln V is 0.22. The net moment doesn't change.", "Its elastic constants didn't settle whether the structure is mechanically stable, and these results are for it with its symmetry kept.", "The remaining notes are on the crystal's structure and ground state.", "The crystal's relaxation began in space group Pnma with 20 atoms in the primitive cell, and didn't keep that symmetry.", "The crystal comes out as a metal with its U, which suits insulators: a U favours moments, and an order of charges or orbitals that would open a gap can be missed."]}, "run_times": {"this_property": ["r²SCAN+U relaxation in a fixed cell, with its SCF unconverged, 11 runs (20 atoms, 400 k-points, spin-polarised): 6.0 to 11 min each on 16 vCPUs (AMD EPYC), summing to 90 min.", "r²SCAN+U relaxation in a fixed cell, 11 runs (20 atoms, 400 k-points, spin-polarised): from 23 min (1 step) to 2.4 h (6 steps) on 32 vCPUs, summing to 14 h.", "Together these used 460 vCPU-hours."]}}